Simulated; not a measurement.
{"formula": "BaOs4Sb12", "space_group": "Im-3", "property": "Mössbauer parameters", "of": {"nucleus": "189Os"}, "method": {"name": "r²SCAN", "program": "dft", "known_error": "These runs use's own PAW data, which differ from the ground state's."}, "notes": ["The parameters are for atoms at rest. Velocities are for the γ ray of 36.2 keV. The coupling is eQVzz, for the ground level's tabulated quadrupole moment Q of +860 mb (Stone, IAEA, INDC(NDS)-0833, 2021).", "The isomer shift is against a source of ¹⁸⁹Ir, from the density at the nucleus by a straight line that is fitted to the measured shifts of 5 sites. So few sites, none of them in an alloy, make the known error itself unsure, and three of them are complex ions, which we calculated in salts of our own choice. We haven't compared this nucleus's calculated couplings with measured ones.", "Spin–orbit coupling is left out, which can move the gradients at and beside Os and Sb. In our tests it moved some heavy elements' by next to nothing, and Bi's in Bi₂Se₃ by over half."], "values": {"sites": {"Os": {"isomer_shift_mm_per_s": 0.8, "quadrupole_coupling_mm_per_s": 8.16, "Vzz_1e21_V_per_m2": 11.5, "asymmetry": 0, "Vzz_axis": "along ⟨111⟩"}}}, "structure": {"cell": {"a": 9.402}, "sites": [["Ba", "2a", 0, 0, 0], ["Os", "8c", 0.25, 0.25, 0.25], ["Sb", "24g", 0, 0.1586, 0.3433]], "relaxed_in": "r²SCAN", "starting_structure": "a calculated one from the Materials Project"}, "ground_state": {"method": "r²SCAN", "program": "dft", "energy_above_hull_meV_per_atom": 0, "magnetic_order": "none"}, "notes_on_the_results": {"notes": ["By Löwdin's projections in the DFT code, Os's d orbitals hold 7.36 electrons, and dxy + dx²−y² − (dxz + dyz)/2 − dz² is +0.01, with z along the axis of Vzz. These counts move charge from anions to cations, so they compare only between sites with like neighbours, and to about 0.03 electron. A positive imbalance makes Vzz more positive, but uneven p orbitals, which aren't counted, often outweigh it.", "The remaining notes are on the crystal's structure and ground state.", "The ground state's Fermi level lies about 0.8 eV below a gap of about 0.8 eV, with 2 holes between them for every 17 atoms."]}, "run_times": {"this_property": ["r²SCAN single point with electric field gradients (17 atoms, 8×8×8 k-mesh): 1.8 min on 4 vCPUs (Intel Xeon).", "r²SCAN single point with electric field gradients on a coarser k-mesh as a check (17 atoms, 6×6×6 k-mesh): 74 s on 4 vCPUs (Intel Xeon).", "r²SCAN single point (17 atoms, 6×6×6 k-mesh): 39 s on 4 vCPUs (AMD EPYC).", "Together these used 15 vCPU-minutes."]}}